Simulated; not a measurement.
{"molecule": "MgCp(NHMe)", "what": "The cross section and rate for the ionisation of (cyclopentadienyl)(methylamido)magnesium by electrons, with its polarisability, in the gas", "formula": "C6H9MgN", "ligands": {"Cp": "cyclopentadienyl", "NHMe": "methylamido"}, "about": "Each species is calculated as one molecule in vacuum, in its lowest form found. Molecules are chosen to fill series, and some have never been made.", "series": ["The ions of Mg(NHMe)X, in the gas", "The ions of MgCpX, in the gas", "The ions of MgCp₂₋ₙ(NHMe)ₙ, in the gas"], "method": {"structure": "The lowest form found of the neutral, a singlet, from starts that the learned potential OrbMol-v2 proposed. It was relaxed in ωB97X-D3(BJ), in PySCF.", "cross_section": "The binary-encounter-Bethe (BEB) model of Kim and Rudd (Phys. Rev. A 50, 3954), a formula with no fitted constant, on the binding and kinetic energies of Hartree–Fock orbitals from PySCF 2.15.1. Those are in def2-TZVP. The level with the largest share (93%) of the orbital that ωB97X-D3(BJ)'s ion lacks is moved to ωB97M-V's vertical ionisation energy, as is any that lies above that, and the others keep Hartree–Fock's energies, which are often too deep. The rates depend strongly on those levels, so they're rougher than the peak. It's the total over all the ions that a collision gives, but leaves out excitation followed by autoionisation. Orbitals of like energies are listed together. Atoms beyond Ne have that basis uncontracted, and SBKJC core potentials, after Huo and Kim (Chem. Phys. Lett. 319, 576). Ionisation from those cores is left out.", "on_G₀W₀'s_levels": "The same sum, on ωB97X-D3(BJ)'s orbitals in that basis, with their binding energies from PySCF's G₀W₀ (density-fitted, by analytic continuation), and with no level moved. Each estimates a band of the photoelectron spectrum, without spin–orbit coupling, though beyond about 20 eV a real band often breaks up into satellites. Levels that DFT puts deeper than 40 eV only keep DFT's energies, and are marked so. A level's make-up is Löwdin's, in the free atoms' orbitals.", "dipole_and_polarisability": "ωB97M-V without its VV10 term, in PySCF, with all electrons in x2c-TZVPPall and diffuse functions. The polarisability is the electronic part alone, from the dipole in small static fields."}, "checks_against_measurements": ["On 13 measured peak cross sections of main-group molecules (etchants, CO2 and halides of Si, Ga, Ge and Sn), BEB on Hartree–Fock's levels is off by a mean of 1.54 Å² (20.6%), and it misses the limits that were set beforehand (20% in values, 50% in their differences, and 85% of those with the right sign). Its mean signed error is -9.8%, and its largest is 3.71 Å². Its differences between related molecules are 38% off, and 10 of the 11 that are clearly not zero have the right sign. On those 13, BEB on G₀W₀'s levels is off by 22.7%, and misses the limits too. On 7 more (alcohols, oxides of nitrogen and C2H2), which are too few to judge, the two are off by 12.5% and 20.6%, or 16.1% and 19.5% with a rough value for SiMe4.", "The rates, and the cross sections away from the peak, aren't checked.", "On 240 measured photoelectron bands up to 20 eV, of 50 small closed-shell molecules with no metal (matched in order), G₀W₀ is off by a mean of 0.24 eV (1.6%) and at most 1.0 eV, which passes the limit of 3% that was set beforehand. On 58 measured first bands of closed shells, many with heavy atoms, G₀W₀ is off by a mean of 0.15 eV (1.3%) and at most 0.5 eV, which passes the limit of 3% that was set beforehand. Radicals' aren't checked.", "On 16 measured polarisabilities (of hydrides, halides, three metallocenes and OsO4), ωB97M-V is off by a mean of 0.31 Å³ (3.6%), which passes the limit of 6% that was set beforehand, as do its trends. It had no case like this one, so this counts as unchecked."], "vertical_ionisation_energy_eV": {"ωB97M-V": 7.59, "PBE0-D3(BJ)": 7.38, "r²SCAN-D4": 7.24, "B2GP-PLYP-D3(BJ)": 7.57, "CCSD(T)": 7.67}, "Hartree–Fock_orbitals_[binding_eV,kinetic_eV,electrons]": [[8.4, 37.8, 2, "moved to the ionisation energy"], [9.0, 27.7, 4], [11.7, 36.3, 2], [14.0, 34.7, 2], [14.4, 36.6, 4], [14.8, 26.2, 2], [15.0, 23.5, 2], [15.1, 34.1, 4], [16.1, 29.7, 2], [19.3, 25.8, 2], [20.2, 35.5, 4], [22.9, 37.9, 2], [26.2, 41.0, 4], [29.7, 46.4, 2], [32.0, 37.4, 2], [305.7, 435.9, 12], [421.0, 601.9, 2]], "BEB_cross_section_Å²": {"8 eV": 0.0898, "10 eV": 0.917, "12 eV": 2.11, "15 eV": 3.94, "20 eV": 7.92, "30 eV": 13.6, "50 eV": 18.2, "70 eV": 19.0, "100 eV": 18.3, "200 eV": 14.3, "500 eV": 8.29, "1000 eV": 5.0}, "its_peak": {"eV": 70, "Å²": 19.0}, "BEB_rate_coefficient_for_Maxwellian_electrons_m³_per_s": {"kT = 2 eV": {"value": 1.1e-15, "with_the_methods'_highest_and_lowest_ionisation_energies": [1.1e-15, 1.2e-15]}, "kT = 3 eV": {"value": 6.4e-15, "with_the_methods'_highest_and_lowest_ionisation_energies": [6.3e-15, 6.9e-15]}, "kT = 5 eV": {"value": 3.2e-14, "with_the_methods'_highest_and_lowest_ionisation_energies": [3.2e-14, 3.4e-14]}, "kT = 10 eV": {"value": 1.5e-13, "with_the_methods'_highest_and_lowest_ionisation_energies": [1.4e-13, 1.5e-13]}}, "on_G₀W₀'s_levels": {"G₀W₀_levels_[binding_eV,kinetic_eV,electrons,make-up]": [[7.8, 39.3, 2, "83% N 2p"], [9.0, 29.1, 4, "97% C 2p"], [11.0, 37.3, 2, "54% N 2p, 21% H 1s"], [13.2, 36.5, 6, "65% C 2p"], [13.8, 25.7, 4, "71% C 2p"], [13.9, 35.1, 4, "70% C 2p, 27% H 1s"], [15.0, 29.9, 2, "39% C 2p, 33% N 2p"], [17.6, 26.1, 2, "57% C 2p, 30% H 1s"], [18.1, 36.3, 4, "48% C 2p, 25% C 2s"], [20.6, 39.2, 2, "36% H 1s, 28% C 2s"], [22.6, 41.7, 4, "56% C 2s, 30% C 2p"], [25.6, 47.0, 2, "47% N 2s, 22% C 2s"], [27.1, 37.9, 2, "64% C 2s, 25% C 2p"], [279.7, 435.5, 12, "99% C 1s", "DFT's"], [390.0, 601.5, 2, "100% N 1s", "DFT's"]], "BEB_cross_section_Å²": {"8 eV": 0.0396, "10 eV": 0.824, "12 eV": 2.05, "15 eV": 4.36, "20 eV": 8.88, "30 eV": 15.2, "50 eV": 20.0, "70 eV": 20.8, "100 eV": 19.9, "200 eV": 15.5, "500 eV": 8.96, "1000 eV": 5.39}, "its_peak": {"eV": 69, "Å²": 20.8}, "BEB_rate_coefficient_for_Maxwellian_electrons_m³_per_s": {"kT = 2 eV": 1.1e-15, "kT = 3 eV": 6.6e-15, "kT = 5 eV": 3.5e-14, "kT = 10 eV": 1.6e-13}, "agreement": "Its first level, at 7.80 eV, is 3% above ωB97M-V's vertical ionisation energy. Its peak is 10% above that on Hartree–Fock's levels, and its rate at kT = 3 eV is 3% above theirs."}, "in_ωB97M-V": {"dipole_moment_D": 0.92, "mean_polarisability_Å³": 14.3}, "atoms_in_ωB97X-D3(BJ)_Å": "Mg 0.000 0.000 0.000; C 0.748 0.396 -2.150; C -0.666 0.561 -2.140; C -1.253 -0.693 -1.815; C -0.202 -1.633 -1.621; C 1.035 -0.960 -1.830; H 1.482 1.167 -2.389; H -1.206 1.481 -2.370; H -2.321 -0.902 -1.745; H -0.324 -2.692 -1.387; H 2.027 -1.410 -1.775; C 0.242 1.815 2.385; N 0.069 0.482 1.830; H 1.155 1.921 3.004; H 0.334 2.560 1.574; H -0.611 2.147 3.011; H -0.015 -0.194 2.577", "run_times": ["ωB97X-D3(BJ) relaxations of a neutral species, with its vibrations, and its single points in four functionals and with spin–orbit coupling, and its ions at that structure, its Hartree–Fock orbitals and its dipole in small fields, in PySCF (17 atoms): 577 s on 8 vCPUs (Intel Xeon).", "ωB97X-D3(BJ) single points of a neutral and its cation, with the neutral's Hartree–Fock orbitals and G0W0 levels, in PySCF (17 atoms): 76 s on 8 vCPUs (Intel Xeon)."]}